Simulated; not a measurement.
{"formula": "CsTlTiI6", "space_group": "P312", "property": "electric field gradients and quadrupole couplings", "method": {"name": "r²SCAN+rVV10", "program": "dft", "known_error": "In our tests on 74 crystals, 83 quadrupole couplings of various elements lay typically 10% from the measured ones, and within 25% four times in five, though small ones can be far off."}, "notes": ["The gradients are for atoms at rest. Vzz is the tensor's principal value of largest size. A coupling is the size of eQVzz/h, for the isotope's tabulated quadrupole moment Q (Stone, IAEA, INDC(NDS)-0833, 2021).", "Spin–orbit coupling is left out, which can move the gradients at and beside Tl and I. In our tests it moved some heavy elements' by next to nothing, and Bi's in Bi₂Se₃ by over half.", "We haven't compared a gradient at Tl with measurement, so the known error doesn't cover it.", "The remaining notes are on the crystal's structure and ground state.", "The gap of a halide in r²SCAN+rVV10 is typically 25 to 35% too narrow, by our tests.", "With spin–orbit coupling a gap in r²SCAN+rVV10 is usually too narrow, so it needn't be nearer the real one than the gap without."], "structure": {"cell": {"a": 8.292, "c": 7.234}, "sites": [["Cs", "1a", 0, 0, 0], ["Tl", "1d", "1/3", "2/3", 0.5], ["Ti", "1f", "2/3", "1/3", 0.5], ["I", "6l", 0.4037, 0.0569, 0.723]], "relaxed_in": "r²SCAN+rVV10", "starting_structure": "a calculated one from the Alexandria database"}, "values": {"sites": {"Cs": {"Vzz_1e21_V_per_m2": -0.22, "asymmetry": 0.0, "isotope": "133Cs", "quadrupole_coupling_size_MHz": 0.018, "highest_NQR_line_MHz": 0.004}, "Tl": {"Vzz_1e21_V_per_m2": 5.09, "asymmetry": 0.0}, "Ti": {"Vzz_1e21_V_per_m2": -0.34, "asymmetry": 0.0, "isotope": "49Ti", "quadrupole_coupling_size_MHz": 2.0, "highest_NQR_line_MHz": 0.429}, "I": {"Vzz_1e21_V_per_m2": 28.7, "asymmetry": 0.39, "Vzz_axis": "towards a neighbouring Ti", "isotope": "127I", "quadrupole_coupling_size_MHz": 478, "highest_NQR_line_MHz": 139}}}, "ground_state": {"method": "r²SCAN+rVV10", "program": "dft", "energy_above_hull_meV_per_atom": 110, "magnetic_order": "none"}, "notes_on_the_results": {"notes": ["By Löwdin's projections, I's p orbital along the axis of Vzz holds 1.64 electrons, and the two across it 1.82 each on average. These counts move charge from anions to cations, so they compare only between sites with like neighbours, and to about 0.03 electron. In our tests an imbalance of under 0.2 electron followed the gradient poorly."]}, "run_times": {"this_property": ["r²SCAN+rVV10 single point with electric field gradients (9 atoms, 96 k-points): 28 s on 4 vCPUs (AMD EPYC).", "r²SCAN+rVV10 single point (9 atoms, 96 k-points): 29 s on 4 vCPUs (AMD EPYC).", "Together these used 3.8 vCPU-minutes."]}}